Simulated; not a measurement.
{"formula": "NpO(SO4)", "space_group": "C2/c", "property": "Mössbauer parameters", "of": {"nucleus": "237Np"}, "method": {"name": "r²SCAN", "program": "dft", "known_error": "In our tests its isomer shifts missed 6 measured ones by 6 mm/s on average, of a range of 92."}, "notes": ["The parameters are for atoms at rest. They are calculated with harder PAW data than usual. Velocities are for the γ ray of 59.54 keV. They are calculated without the U, on the structure and in the magnetic order that r²SCAN+U gave. The coupling is eQVzz, for the ground level's tabulated quadrupole moment Q of +3886 mb (Stone, IAEA, INDC(NDS)-0833, 2021).", "The isomer shift is against NpAl₂, from the density at the nucleus by a straight line that is fitted to the measured shifts of 6 sites. So few sites, of which only one is in a metal, make the known error itself unsure. The one of Np(VI) was missed by 16 mm/s when it was left out of the fit. We haven't compared this nucleus's calculated couplings with measured ones.", "Spin–orbit coupling is left out, which can move the gradients at and beside Np. In our tests it moved some heavy elements' by next to nothing, and Bi's in Bi₂Se₃ by over half.", "The gradients are those of the magnetic state, whose order, uneven filling of the orbitals or slight distortion can give a site a gradient or an asymmetry that the structure's symmetry forbids.", "The remaining notes are on the crystal's structure and ground state.", "The ground state's moments on neptunium are the spins alone, without the orbital moments that spin–orbit coupling brings. The real moments on neptunium, and their order, may be quite different, or they may vanish.", "With spin–orbit coupling a gap in r²SCAN+U is usually too narrow, so it needn't be nearer the real one than the gap without.", "r²SCAN+U can choose the wrong magnetic order, or give one to a crystal that really has none."], "caution": "The crystal's structure or ground state is in some doubt; see the notes after the results.", "structure": {"cell": {"a": 8.181, "b": 7.889, "c": 8.018, "beta": 119.94}, "sites": [["Np", "4a", 0, 0, 0], ["S", "4e", 0, 0.3881, 0.25], ["O", "4e", 0, 0.9301, 0.25], ["O", "8f", -0.0043, 0.2808, 0.0962], ["O", "8f", 0.1687, 0.4966, 0.3327]], "relaxed_in": "r²SCAN+U (U = 1 eV on Np)", "starting_structure": "a guess, made by putting other elements into another crystal's structure, and relaxing or resizing it with learned potentials"}, "values": {"sites": {"Np": {"isomer_shift_mm_per_s": -1, "quadrupole_coupling_mm_per_s": null}}}, "ground_state": {"method": "r²SCAN+U", "program": "dft", "energy_above_hull_meV_per_atom": 0, "magnetic_order": "antiferromagnetic"}, "notes_on_the_results": {"notes": ["At Np the calculation gives a quadrupole coupling eQVzz of −69.02 mm/s, from Vzz = −35.3 at 21° to its shortest bond (to O) and η = 0.42, with Vzz in 10²¹ V/m².", "No quadrupole coupling is given as a value, since the f shell may be partly filled, and this calculation can't be relied on for which of its orbitals are filled.", "No hyperfine field is given, since at Np it usually comes mostly from the 5f electrons' orbital moment, which needs spin–orbit coupling.", "The remaining notes are on the crystal's structure and ground state.", "Learned potentials relaxed some other structures of this formula and put them higher, and DFT didn't calculate them, so one may still be lower.", "The electrons with a U may settle in several states, and this is the lowest that a search found in this cell."]}, "run_times": {"this_property": ["r²SCAN single point (14 atoms, 45 k-points, spin-polarised): 78 s on 4 vCPUs (Intel Xeon).", "r²SCAN single point (14 atoms, 180 k-points, spin-polarised): 42 s on 16 vCPUs (Intel Xeon).", "r²SCAN single point with electric field gradients (14 atoms, 180 k-points, spin-polarised, 800 eV cutoff): 3.4 min on 16 vCPUs (Intel Xeon).", "Together these used 71 vCPU-minutes."]}}